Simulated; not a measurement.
{"material": "WSeS on Mo₀.₇₅W₀.₂₅S₂", "family": "stacked monolayers of transition-metal dichalcogenides", "design": {"first": "Mo0.75W0.25S2", "second": "WSeS"}, "what": "The band offsets of one monolayer on another. The barrier for an electron is the second sheet's conduction edge less the first's, and for a hole the first's valence edge less the second's. Where a sheet's two faces are of different elements, the one named last faces the other sheet. A polar sheet's free structure may be given either way up. No sheet's stability was tested. Structures are Cartesian, in Å.", "method": "Each free sheet is relaxed in r²SCAN+rVV10 within its structure type, after a rough relaxation in PBEsol. Its band edges against the vacuum are HSE06's, with r²SCAN's shift by spin–orbit coupling. A slightly strained common cell, relaxed in r²SCAN+rVV10, adds the dipole that joining makes. It stands for a twisted or incommensurate stack, on which the spacing and binding depend. The sheets' mixing of states and screening of each other are left out, as are excitons, and an alloy is one ordered cell. All is in VASP, without spin polarisation.", "check_against_measurements": {"summary": "Five measured barriers for electrons, all between dichalcogenides of Mo, W or Pt, were missed by 0.07 eV on average, and the difference between two that share a sheet by 0.13 eV, against 0.29 for predicting no change. Three are differences of excitons' energies that neglect their binding, so are probably too small (Baranowski 2017, Catanzaro 2023, Zhao 2024), one is converted from a valence offset (Li 2021, with Goryca 2019's gaps), and the only one from tunnelling spectra was missed by 0.26 eV (Zhang 2025). No polar sheet, no sheet of Zr, Hf or Pd, and no gap or binding energy was checked.", "properties": {"barrier for electrons": {"bar": "missed, with only five measured junctions and four independent changes, where it asks for six of each (their error in a change was 0.13 eV, against 0.29 for predicting none)", "least_change_taken_as_resolved": "0.3 eV"}}, "failed": {"barrier for holes": "an error in a change of 1.12 eV, against a bar of 0.35 and 1.07 for predicting no change, mostly through three doubtful measurements among nine"}}, "caution": "Some of these results are doubtful; see the notes after them.", "first": {"name": "Mo0.75W0.25S2", "formula": "Mo3WS8", "structure_type": "trigonal prisms, with the metals ordered in a 2×2 cell", "edges_against_the_facing_vacuum_eV": {"r2SCAN": {"valence": -6.063, "conduction": -4.268}, "HSE06": {"valence": -6.303, "conduction": -4.122}, "HSE06_with_spin_orbit_shift": {"valence": -6.196, "conduction": -4.132}}, "edges_in_this_cell's_zone": ["K", "K"], "gap_eV": 2.064, "least_direct_gap_eV": 2.064, "vacuum_rise_from_far_to_facing_side_eV": 0.0, "before_relaxing": {"symbols": ["S", "Mo", "S", "S", "Mo", "S", "S", "Mo", "S", "S", "W", "S"], "cell": [[6.3142, 0.0, 0.0], [-3.1571, 5.468258, 0.0], [0.0, 0.0, 17.153204]], "positions": [[-0.0, 1.822753, 7.0], [0.0, 0.0, 8.576602], [-0.0, 1.822753, 10.153204], [-1.57855, 4.556881, 7.0], [-1.57855, 2.734129, 8.576602], [-1.57855, 4.556881, 10.153204], [3.1571, 1.822753, 7.0], [3.1571, 0.0, 8.576602], [3.1571, 1.822753, 10.153204], [1.57855, 4.556881, 7.0], [1.57855, 2.734129, 8.576602], [1.57855, 4.556881, 10.153204]]}, "relaxed": {"symbols": ["S", "Mo", "S", "S", "Mo", "S", "S", "Mo", "S", "S", "W", "S"], "cell": [[6.349669, 0.0, 0.0], [-3.174834, 5.498974, 0.0], [0.0, 0.0, 17.115936]], "positions": [[0.002438, 1.834399, 7.001207], [-3.170105, 5.496244, 8.557968], [0.002438, 1.834399, 10.114729], [-1.587417, 4.582479, 7.0], [-1.587417, 2.754948, 8.557968], [-1.587417, 4.582479, 10.115936], [3.172396, 1.834399, 7.001207], [-0.00473, 5.496244, 8.557968], [3.172396, 1.834399, 10.114729], [1.587417, 4.579663, 7.001207], [1.587417, 2.749487, 8.557968], [1.587417, 4.579663, 10.114729]]}}, "second": {"name": "WSeS", "formula": "WSeS", "structure_type": "trigonal prisms, like MoS₂", "edges_against_the_facing_vacuum_eV": {"r2SCAN": {"valence": -5.966, "conduction": -4.127}, "HSE06": {"valence": -6.168, "conduction": -3.981}, "HSE06_with_spin_orbit_shift": {"valence": -5.938, "conduction": -4.034}}, "edges_in_this_cell's_zone": ["K", "K"], "gap_eV": 1.904, "least_direct_gap_eV": 1.904, "vacuum_rise_from_far_to_facing_side_eV": 0.709, "before_relaxing": {"symbols": ["S", "W", "Se"], "cell": [[3.1702, 0.0, 0.0], [-1.5851, 2.745474, 0.0], [0.0, 0.0, 17.387262]], "positions": [[0.0, 1.830316, 7.0], [0.0, 0.0, 8.583144], [0.0, 1.830316, 10.387262]]}, "relaxed": {"symbols": ["S", "W", "Se"], "cell": [[3.237731, 0.0, 0.0], [-1.618866, 2.803957, 0.0], [0.0, 0.0, 17.230382]], "positions": [[-0.0, 1.869305, 7.0], [-0.0, 0.0, 8.529773], [-0.0, 1.869305, 10.230382]]}}, "alignment": "type II, with electrons in Mo₀.₇₅W₀.₂₅S₂ and holes in WSeS, 1.83 eV apart", "barriers_from_first_into_second_eV": {"electron": 0.077, "hole": -0.237}, "stack": {"principal_strains": [[0.0312, 0.0312], [-0.0285, -0.0285]], "spacing_A": 3.412, "rigid_binding_meV_per_A2": 17.7, "rise_of_second_sheet_by_the_dipole_eV": -0.021, "before_relaxing": {"symbols": ["S", "Mo", "S", "S", "Mo", "S", "S", "Mo", "S", "S", "W", "S", "S", "Mo", "S", "S", "Mo", "S", "S", "Mo", "S", "S", "W", "S", "S", "Mo", "S", "S", "Mo", "S", "S", "Mo", "S", "S", "W", "S", "S", "W", "Se", "S", "W", "Se", "S", "W", "Se", "S", "W", "Se", "S", "W", "Se", "S", "W", "Se", "S", "W", "Se", "S", "W", "Se", "S", "W", "Se", "S", "W", "Se", "S", "W", "Se", "S", "W", "Se", "S", "W", "Se"], "cell": [[11.340912, 0.0, 0.0], [-5.670456, 9.821519, 0.0], [0.0, 0.0, 23.748318]], "positions": [[0.943625, 4.908245, 7.001207], [5.664825, 3.273839, 8.557968], [0.943625, 4.908245, 10.114729], [3.780304, 3.273839, 7.0], [2.838044, 4.905883, 8.557968], [3.780304, 3.273839, 10.115936], [-1.887248, 3.27384, 7.001207], [2.838045, 1.641797, 8.557968], [-1.887248, 3.27384, 10.114729], [0.943625, 1.639434, 7.001207], [1e-06, 3.27384, 8.557968], [0.943625, 1.639434, 10.114729], [6.614081, 1.634406, 7.001207], [11.335281, -0.0, 8.557968], [6.614081, 1.634406, 10.114729], [9.45076, -1e-06, 7.0], [8.5085, 1.632043, 8.557968], [9.45076, -1e-06, 10.115936], [3.783208, 0.0, 7.001207], [2.838045, 8.189476, 8.557968], [3.783208, 0.0, 10.114729], [0.943625, 8.187113, 7.001207], [5.670456, 0.0, 8.557968], [0.943625, 8.187113, 10.114729], [6.614081, 8.182085, 7.001207], [-0.005631, 6.547679, 8.557968], [6.614081, 8.182085, 10.114729], [-1.890151, 6.547679, 7.0], [-2.832412, 8.179722, 8.557968], [-1.890151, 6.547679, 10.115936], [3.783208, 6.547679, 7.001207], [-2.832411, 4.915636, 8.557968], [3.783208, 6.547679, 10.114729], [6.614081, 4.913274, 7.001207], [5.670456, 6.547679, 8.557968], [6.614081, 4.913274, 10.114729], [8.1614, 1.177335, 13.517936], [9.469967, 2.436504, 15.047709], [8.1614, 1.177335, 16.748318], [5.980455, 3.44384, 13.517936], [7.289023, 4.703009, 15.047709], [5.980455, 3.44384, 16.748318], [5.108078, 0.421834, 13.517936], [6.416645, 1.681003, 15.047709], [5.108078, 0.421834, 16.748318], [3.799511, 5.710344, 13.517936], [5.108078, 6.969513, 15.047709], [3.799511, 5.710344, 16.748318], [2.927133, 2.688338, 13.517936], [4.2357, 3.947507, 15.047709], [2.927133, 2.688338, 16.748318], [-3.615701, 9.487851, 13.517936], [3.363322, 0.925501, 15.047709], [-3.615701, 9.487851, 16.748318], [1.618566, 7.976848, 13.517936], [2.927134, 9.236017, 15.047709], [1.618566, 7.976848, 16.748318], [0.746189, 4.954842, 13.517936], [2.054756, 6.214012, 15.047709], [0.746189, 4.954842, 16.748318], [-0.126189, 1.932837, 13.517936], [1.182378, 3.192006, 15.047709], [-0.126189, 1.932837, 16.748318], [4.671889, 8.73235, 13.517936], [0.31, 0.17, 15.047709], [4.671889, 8.73235, 16.748318], [-1.434756, 7.221347, 13.517936], [-0.126189, 8.480516, 15.047709], [-1.434756, 7.221347, 16.748318], [9.033778, 4.199341, 13.517936], [-0.998567, 5.45851, 15.047709], [9.033778, 4.199341, 16.748318], [6.852833, 6.465845, 13.517936], [-3.179511, 7.725014, 15.047709], [6.852833, 6.465845, 16.748318]]}, "relaxed": {"symbols": ["S", "Mo", "S", "S", "Mo", "S", "S", "Mo", "S", "S", "W", "S", "S", "Mo", "S", "S", "Mo", "S", "S", "Mo", "S", "S", "W", "S", "S", "Mo", "S", "S", "Mo", "S", "S", "Mo", "S", "S", "W", "S", "S", "W", "Se", "S", "W", "Se", "S", "W", "Se", "S", "W", "Se", "S", "W", "Se", "S", "W", "Se", "S", "W", "Se", "S", "W", "Se", "S", "W", "Se", "S", "W", "Se", "S", "W", "Se", "S", "W", "Se", "S", "W", "Se"], "cell": [[11.340912, 0.0, 0.0], [-5.670456, 9.821519, 0.0], [0.0, 0.0, 23.76841]], "positions": [[0.941535, 4.904597, 7.00073], [5.663455, 3.274107, 8.528166], [0.943473, 4.90435, 10.048129], [3.780288, 3.273918, 7.000153], [2.840134, 4.904734, 8.527309], [3.783606, 3.275809, 10.058088], [-1.88298, 3.27369, 7.001485], [2.839645, 1.643901, 8.528757], [-1.881854, 3.270033, 10.054825], [0.941405, 1.642908, 7.001698], [0.000379, 3.272818, 8.527184], [0.945244, 1.642491, 10.055378], [6.61193, 1.630766, 7.001841], [11.333222, -0.00019, 8.529813], [6.610779, 1.631132, 10.058645], [3.780405, 9.821397, 7.000471], [8.509096, 1.629675, 8.528338], [3.77885, 9.822952, 10.059853], [3.787121, 8e-06, 7.001892], [2.838496, 8.192117, 8.528147], [3.786875, -5.1e-05, 10.057028], [0.941382, 8.190773, 7.001207], [5.669489, 0.000847, 8.52763], [0.937094, 8.192496, 10.052154], [6.611963, 8.178517, 7.002146], [-0.008456, 6.547635, 8.527072], [6.611181, 8.178027, 10.0581], [-1.890306, 6.547759, 7.0], [-2.83199, 8.177906, 8.529353], [-1.892334, 6.543728, 10.055532], [3.787544, 6.54787, 7.001395], [-2.831511, 4.916223, 8.528105], [3.787007, 6.551739, 10.053036], [6.612055, 4.91711, 7.001835], [5.670976, 6.547904, 8.528607], [6.612525, 4.915548, 10.057553], [8.161349, 1.178525, 13.464878], [9.468959, 2.437155, 15.031363], [8.161386, 1.177258, 16.767033], [5.98045, 3.44316, 13.464811], [7.28829, 4.703256, 15.030768], [5.980532, 3.443848, 16.766821], [5.110114, 0.422377, 13.465321], [6.416989, 1.681302, 15.030261], [5.108382, 0.421777, 16.767172], [3.79948, 5.70602, 13.470276], [5.108126, 6.969731, 15.031335], [3.800309, 5.710296, 16.767765], [2.925274, 2.686455, 13.468147], [4.235794, 3.946067, 15.031879], [2.927144, 2.688162, 16.767383], [-3.616438, 9.488006, 13.465718], [3.363691, 0.924312, 15.030883], [-3.616011, 9.487662, 16.766576], [1.622694, 7.974976, 13.471793], [2.92863, 9.236297, 15.031796], [1.61871, 7.977025, 16.767961], [0.744038, 4.956303, 13.475827], [2.056253, 6.213799, 15.033867], [0.746391, 4.9548, 16.76841], [-0.129186, 1.933987, 13.467709], [1.181879, 3.191065, 15.032771], [-0.126463, 1.932909, 16.767367], [4.67234, 8.731422, 13.466048], [0.30905, 0.169935, 15.030248], [4.672149, 8.732491, 16.767547], [-1.431998, 7.224531, 13.470485], [-0.124716, 8.481558, 15.032215], [-1.435251, 7.22163, 16.767797], [-2.309011, 4.20181, 13.46851], [-0.999821, 5.459898, 15.033719], [-2.307466, 4.199258, 16.767705], [6.85287, 6.465495, 13.465881], [-3.179514, 7.7252, 15.030604], [6.852846, 6.465829, 16.766843]]}}, "notes_on_the_results": {"warnings": ["One barrier is too near zero for this method to settle the type of alignment."]}, "run_times": ["r²SCAN+rVV10 relaxation of a free sheet in VASP, on 5×5 k-points (12 atoms): 1,232 s on 16 vCPUs (AMD EPYC).", "r²SCAN and HSE06 bands of a free sheet in VASP, on 6×6 k-points (12 atoms): 206 s on 60 vCPUs (Intel Xeon).", "r²SCAN bands of a free sheet with spin–orbit coupling in VASP, on 6×6 k-points (12 atoms): 203 s on 60 vCPUs (Intel Xeon).", "r²SCAN+rVV10 relaxation of a free sheet in VASP, on 10×10 k-points (3 atoms): 328 s on 16 vCPUs (Intel Xeon).", "r²SCAN and HSE06 bands of a free sheet in VASP, on 18×18 k-points (3 atoms): 591 s on 16 vCPUs (AMD EPYC).", "r²SCAN bands of a free sheet with spin–orbit coupling in VASP, on 36×36 k-points (3 atoms): 524 s on 16 vCPUs (AMD EPYC).", "r²SCAN+rVV10 search for the stack's spacing in VASP, on 2×2 k-points (75 atoms): 1,088 s on 60 vCPUs (AMD EPYC).", "r²SCAN+rVV10 relaxation of the stack in VASP, on 2×2 k-points (75 atoms): 1,117 s on 60 vCPUs (AMD EPYC).", "r²SCAN+rVV10 energy and dipole of the stack in VASP, on 2×2 k-points (75 atoms): 427 s on 60 vCPUs (Intel Xeon).", "r²SCAN+rVV10 energy and dipole of the stack's lower sheet in VASP, on 2×2 k-points (36 atoms): 367 s on 60 vCPUs (AMD EPYC).", "r²SCAN+rVV10 energy and dipole of the stack's upper sheet in VASP, on 2×2 k-points (39 atoms): 556 s on 60 vCPUs (AMD EPYC)."]}